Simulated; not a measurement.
{"formula": "Cu2V2O7", "space_group": "C2/c", "property": "Bader charges", "method": {"name": "r²SCAN+U (U = 3 eV on Cu and 1 eV on V), with Bader's analysis of the density", "program": "our DFT code", "known_error": "In our tests on over 100 crystals, our DFT code's and VASP's mean charges of an element differed by 0.01 e in the median, and by about 0.3 e at most, in perchlorates, where our DFT code's match a calculation with all the electrons."}, "notes": ["Sites are numbered by element in the order of the structure's list, and are given only where an element's atoms differ by 0.05 e or more.", "A Bader charge is not an oxidation state: in a salt it's usually smaller, and in an alloy it also counts how the atoms share the space.", "Our own script averages the atoms' charges, and gives any maximum of the density on a bond between two like atoms of a non-metal or metalloid to those atoms.", "The remaining notes are on the crystal's structure and ground state.", "In our tests on ten oxides and oxychlorides of divalent Cu, the gap in r²SCAN with a U missed measured ones by 0.4 eV on average, and was from 1.0 too narrow to 0.4 too wide.", "r²SCAN+U can choose the wrong magnetic order, or give one to a crystal that really has none."], "caution": "The crystal's structure or ground state is in some doubt; see the notes after the results.", "structure": {"cell": {"a": 7.72, "b": 8.008, "c": 10.109, "beta": 109.93}, "sites": [["Cu", "8f", 0.1874, 0.0727, 0.485], ["V", "8f", 0.2238, 0.2785, 0.7869], ["O", "4e", 0, 0.636, 0.25], ["O", "8f", 0.123, 0.089, 0.1031], ["O", "8f", 0.2674, 0.4038, 0.1346], ["O", "8f", 0.2358, 0.2514, 0.3712]], "relaxed_in": "r²SCAN+U (U = 3 eV on Cu and 1 eV on V)", "starting_structure": "a calculated one from the Materials Project"}, "values": {"mean_charges_e": {"Cu": 1.32, "V": 2.31, "O": -1.04}, "charges_of_unlike_sites_e": {"O1": -1.07, "O2": -1.04, "O3": -0.98, "O4": -1.08}, "mean_basin_volumes_Å3": {"Cu": 10.8, "V": 7.5, "O": 15.7}}, "ground_state": {"method": "r²SCAN+U", "program": "our DFT code", "energy_above_hull_meV_per_atom": 0, "magnetic_order": "antiferromagnetic"}, "notes_on_the_results": {"notes": ["The remaining notes are on the crystal's structure and ground state.", "The crystal's relaxation moved far from the starting structure."]}, "run_times": {"this_property": ["Our DFT code, r²SCAN+U single point with Bader charges (22 atoms, 144 k-points, spin-polarised): 70 s on 16 vCPUs (AMD EPYC)."]}}